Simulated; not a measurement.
{"formula": "Ti12In3Bi", "space_group": "Pmmm", "property": "a calculation that gave no result", "of": {"calculation": "small strains"}, "method": {"name": "small strains, for the crystal as relaxed in r²SCAN", "program": "The DFT code for the ground state"}, "notes": ["The remaining notes are on the crystal's structure and ground state.", "r²SCAN can give a metal moments that are too large, or that the real one lacks, and can choose the wrong order."], "caution": "The crystal's structure or ground state is in some doubt; see the notes after the results.", "structure": {"cell": {"a": 5.296, "b": 5.293, "c": 10.597}, "sites": [["Ti", "2i", 0.2506, 0, 0], ["Ti", "2j", 0.245, 0, 0.5], ["Ti", "2r", 0, 0.5, 0.1252], ["Ti", "2r", 0, 0.5, 0.3729], ["Ti", "4v", 0.5, 0.2483, 0.2461], ["In", "1f", 0.5, 0.5, 0], ["In", "2q", 0, 0, 0.2504], ["Bi", "1h", 0.5, 0.5, 0.5]], "relaxed_in": "r²SCAN", "starting_structure": "a calculated one from the Alexandria database"}, "ground_state": {"method": "r²SCAN", "program": "dft", "energy_above_hull_meV_per_atom": 8, "magnetic_order": "ferromagnetic", "kind_of_order_is_decided_in_this_method": false}, "notes_on_the_results": {"notes": ["A strained cell's electrons did not reach self-consistency.", "The remaining notes are on the crystal's structure and ground state.", "The magnetic order is undecided, since the lowest states are too close to rank with confidence."]}, "run_times": {"this_calculation": ["r²SCAN relaxation in a fixed cell for the elastic constants, 3 runs (16 atoms, 864 k-points, spin-polarised): from 5.3 min (7 steps) to 8.5 min (8 steps) on 16 vCPUs (Intel Xeon), summing to 20 min.", "r²SCAN relaxation in a fixed cell for the elastic constants, with its SCF unconverged, 4 runs (16 atoms, 864 k-points, spin-polarised): 22 to 37 min each on 16 vCPUs, summing to 1.9 h.", "Together these used 36 vCPU-hours."]}}